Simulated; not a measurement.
{"formula": "TlSb(AsO4)2", "space_group": "P-3", "property": "relaxed structure and formation energy", "method": {"name": "r²SCAN", "program": "our DFT code", "known_error": "On oxides and halides in our tests, it missed measured formation enthalpies by 0.07 eV per atom and volumes by 1% on average. Its competing phases and elements may have used any of our builds. Put on one zero, their energies agreed within 0.13 meV per atom in nine of ten, but about one magnetic run in fifty ended in another state."}, "notes": ["A learned potential took the relaxation's first steps, and DFT finished it. No distortion of lower symmetry was looked for, except any that an order of spins or orbitals brings, so the crystal may be unstable against one.", "The values with spin–orbit coupling rest on a further run, with no atom moved. All the others leave it out. In our tests on six compounds, our DFT code and VASP differed by 0.01 eV per atom on average in the coupling's effect on the formation energy.", "The hull is built from a list of measured and predicted phases of these elements, in the same method. Most of those were relaxed by a learned potential and then loosely by DFT, which in a few left the potential's cell as it was.", "Without spin–orbit coupling, which lowers free atoms of Tl, Pb, Bi and Po, the cohesive energy is too high.", "A label such as O1 counts that element's sites, in the structure's order.", "Our list of phases has no other structure of this formula, so none was compared.", "The gap in r²SCAN is typically 20 to 30% too narrow, by our tests."], "values": {"formation_energy_eV_per_atom": -1.333, "energy_above_hull_meV_per_atom": 0, "cohesive_energy_eV_per_atom": 4.09, "band_gap_eV": 2.76, "gap_is_direct": false, "least_direct_gap_eV": 3.58, "density_g_per_cm3": 5.32, "volume_Å3_per_atom": 15.72, "magnetic_order": "none", "formation_energy_with_spin_orbit_eV_per_atom": -1.312, "band_gap_with_spin_orbit_eV": 2.75, "least_direct_gap_with_spin_orbit_eV": 3.58, "dimensions_of_bonding": 3, "is_polar": false, "nearest_neighbours_Å": {"As–O": 1.63, "Sb–O": 1.97, "Tl–O": 3.03}, "neighbours": {"Tl": "12 O (6 at 3.03 and 6 at 3.63 Å)", "Sb": "6 O at 1.97 Å [SbO₆ octahedron]", "As": "4 O (1 at 1.63 and 3 at 1.71 Å) [AsO₄ tetrahedron]", "O1": "1 As at 1.63 Å and 3 Tl at 3.03 Å", "O2": "1 As at 1.71 Å, 1 Sb at 1.97 Å (As–O–Sb 133°) and 1 Tl at 3.63 Å"}, "shortest_distances_of_other_pairs_Å": {"Tl–As": 3.89}, "lowest_mixture_of_other_formulas": [{"formula": "SbO(AsO4)", "space_group": "P2_12_12_1", "share_of_atoms": 0.583, "formation_energy_eV_per_atom": -1.389, "structure_is_from": "the Materials Project"}, {"formula": "TlAsO3", "space_group": "R-3", "share_of_atoms": 0.417, "formation_energy_eV_per_atom": -1.251, "structure_is_by_analogy": true}], "energy_above_that_mixture_meV_per_atom": -1}, "structure": {"cell": {"a": 4.949, "c": 8.896}, "sites": [["Tl", "1a", 0, 0, 0], ["Sb", "1b", 0, 0, 0.5], ["As", "2d", "1/3", "2/3", 0.297], ["O", "2d", "1/3", "2/3", 0.1137], ["O", "6g", 0.0261, 0.3319, 0.3679]], "relaxed_in": "r²SCAN", "before_relaxation": {"source": "a calculated one, made by putting other elements into a structure from the Materials Project or the Crystallography Open Database and relaxing it with the learned potential PET-OMat", "space_group": "P-3", "cell": {"a": 5.02, "c": 9.329}, "sites": [["Tl", "1a", 0, 0, 0], ["Sb", "1b", 0, 0, 0.5], ["As", "2d", "1/3", "2/3", 0.3032], ["O", "2d", "1/3", "2/3", 0.1247], ["O", "6g", 0.0228, 0.3294, 0.3708]]}}, "notes_on_the_results": {"notes": ["Through its 12 O, Tl shares faces with 2 Sb, and edges with 6 Tl and 6 As. Through its 6 O, Sb shares faces with 2 Tl, and corners with 6 As. Through its 4 O, As shares edges with 3 Tl, and corners with 3 Sb.", "The formation energy is relative to hcp Tl, rhombohedral Sb, black As (not its usual form) and O₂ molecules.", "The relaxed crystal is itself among the listed phases, one built by analogy with a form of RbSbAs₂O₈.", "No moments survive from a start with parallel spins.", "The band gap is indirect, from a point near k = (0.67, −0.33, 0.2) to A. The least direct gap lies at a point near k = (0.1, −0.05, 0.49). Here k is in the reciprocal axes of the conventional cell."]}, "run_times": {"relaxation_and_ground_state": ["The learned potential PET-MAD, first guess at the structure, which DFT may not use (12 atoms): 16 s on 4 vCPUs (Intel Xeon).", "Our DFT code, r²SCAN single point, 2 runs (12 atoms): 6 s (36 k-points) and 8 s (75 k-points, spin-polarised) on 4 vCPUs.", "Our DFT code, r²SCAN relaxation (12 atoms, 75 k-points, 7 steps): 13 s on 4 vCPUs (AMD EPYC).", "Our DFT code, r²SCAN relaxation (12 atoms, 243 k-points, 2 steps): 7 s on 16 vCPUs (AMD EPYC).", "Our DFT code, r²SCAN single point with band energies (12 atoms, 75 k-points, bands at 97 k-points): 16 s on 16 vCPUs (Intel Xeon).", "Our DFT code, r²SCAN single point with band energies, 2 runs (12 atoms, 75 k-points): 10 s (bands at 21 k-points) and 16 s (bands at 63 k-points) on 4 vCPUs (Intel Xeon).", "Our DFT code, r²SCAN+SOC single point with band energies (12 atoms, 36 k-points, bands at 11 k-points): 7 s on 16 vCPUs (Intel Xeon).", "Together these used 13 vCPU-minutes."]}}